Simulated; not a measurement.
{"formula": "BiScMoO6", "space_group": "P-31c", "property": "relaxed structure and formation energy", "method": {"name": "r²SCAN", "program": "dft", "known_error": "On oxides and halides in our tests, it missed measured formation enthalpies by 0.07 eV per atom and volumes by 1% on average. Its competing phases and elements may have used any of our builds. Put on one zero, their energies agreed within 0.13 meV per atom in nine of ten, but about one magnetic run in fifty ended in another state."}, "notes": ["A learned potential took the relaxation's first steps, and DFT finished it. No distortion of lower symmetry was looked for, except any that an order of spins or orbitals brings, so the crystal may be unstable against one.", "The values with spin–orbit coupling rest on a further run, with no atom moved. All the others leave it out. In our tests on four compounds of Pb, formation energies lay 0.12 eV per atom below measured enthalpies on average without the coupling, and 0.03 below with it.", "The hull is built from a list of measured and predicted phases of these elements, in the same method. Most of those were relaxed by a learned potential and then loosely by DFT, which in a few left the potential's cell as it was.", "In our tests the cohesive energies of 22 transition metals missed by 0.4 eV per atom on average, and a compound carries its elements' errors in proportion.", "Without spin–orbit coupling, which lowers free atoms of Tl, Pb, Bi and Po, the cohesive energy is too high.", "The formation energy is relative to rhombohedral Bi, hcp Sc (ferromagnetic in r²SCAN, unlike the real metal; the moments lower that metal by about 40 meV per Sc atom), bcc Mo and O₂ molecules.", "Our list of phases has no other structure of this formula, so none was compared.", "With spin–orbit coupling a gap in r²SCAN is usually too narrow, so it needn't be nearer the real one than the gap without."], "values": {"formation_energy_eV_per_atom": -2.357, "energy_above_hull_meV_per_atom": 75, "cohesive_energy_eV_per_atom": 5.58, "band_gap_eV": 1.05, "gap_is_direct": false, "least_direct_gap_eV": 1.58, "density_g_per_cm3": 6.24, "volume_Å3_per_atom": 13.19, "magnetic_order": "none", "formation_energy_with_spin_orbit_eV_per_atom": -2.297, "band_gap_with_spin_orbit_eV": 0.94, "least_direct_gap_with_spin_orbit_eV": 1.35, "dimensions_of_bonding": 3, "is_polar": false, "nearest_neighbours_Å": {"Mo–O": 1.92, "Sc–O": 2.09, "Bi–O": 2.37}, "neighbours": {"Bi": "6 O at 2.37 Å [BiO₆ octahedron]", "Sc": "6 O at 2.09 Å [ScO₆ octahedron, angles 76 to 96°]", "Mo": "6 O at 1.92 Å [MoO₆ octahedron, angles 84 to 92°]", "O": "1 Mo at 1.92 Å, 1 Sc at 2.09 Å (Mo–O–Sc 100°) and 1 Bi at 2.37 Å"}, "shortest_distances_of_other_pairs_Å": {"Sc–Mo": 3.06, "Bi–Sc": 3.91, "Bi–Mo": 3.91}, "lowest_mixture_of_other_formulas": [{"formula": "Bi3ScMo2O12", "space_group": "C2/c", "share_of_atoms": 0.667, "formation_energy_eV_per_atom": -2.095, "structure_is_from": "the Materials Project"}, {"formula": "Sc2Mo3O12", "space_group": "Pbcn", "share_of_atoms": 0.21, "formation_energy_eV_per_atom": -2.667, "structure_is_from": "the Materials Project"}, {"formula": "Sc2O3", "space_group": "Ia-3", "share_of_atoms": 0.123, "formation_energy_eV_per_atom": -3.857, "structure_is_from": "the Materials Project"}], "energy_above_that_mixture_meV_per_atom": 75}, "structure": {"cell": {"a": 5.303, "c": 9.745}, "sites": [["Bi", "2b", 0, 0, 0], ["Sc", "2c", "1/3", "2/3", 0.25], ["Mo", "2d", "2/3", "1/3", 0.25], ["O", "12i", 0.0238, 0.3769, 0.6398]], "relaxed_in": "r²SCAN", "before_relaxation": {"source": "a calculated one from the Alexandria database", "space_group": "P-31c", "cell": {"a": 5.365, "c": 9.862}, "sites": [["Bi", "2b", 0, 0, 0], ["Sc", "2c", "1/3", "2/3", 0.25], ["Mo", "2d", "2/3", "1/3", 0.25], ["O", "12i", 0.0221, 0.3745, 0.6398]]}}, "notes_on_the_results": {"notes": ["Through its 6 O, Bi shares corners with 6 Sc and 6 Mo. Through its 6 O, Sc shares edges with 3 Mo, and corners with 6 Bi. Through its 6 O, Mo shares edges with 3 Sc, and corners with 6 Bi.", "No moments survive from a start with parallel spins.", "The band gap is indirect, from Γ to M. The least direct gap lies at Γ.", "At its size, the gap in r²SCAN is typically 20 to 40% too narrow, by our tests, and can be under half the real one."]}, "run_times": {"relaxation_and_ground_state": ["The learned potential PET-MAD, first guess at the structure, which DFT may not use (18 atoms): 14 s on 4 vCPUs (AMD EPYC).", "r²SCAN single point, 3 runs (18 atoms): from 8 s (32 k-points) to 19 s (196 k-points) on 4 vCPUs (AMD EPYC), summing to 43 s.", "r²SCAN relaxation (18 atoms, 48 k-points, 5 steps): 18 s on 4 vCPUs (AMD EPYC).", "r²SCAN single point with band energies (18 atoms, 48 k-points, bands at 52 k-points): 9 s on 16 vCPUs (AMD EPYC).", "r²SCAN single point with band energies (18 atoms, 48 k-points, bands at 9 k-points): 11 s on 4 vCPUs (AMD EPYC).", "r²SCAN+SOC single point with band energies, 2 runs (18 atoms, 32 k-points): 14 s (bands at 10 k-points) and 19 s (with a search for the band edges over many further k-points) on 16 vCPUs (AMD EPYC).", "Together these used 17 vCPU-minutes."]}}